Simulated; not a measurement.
{"guest": "Br", "face": "Al₃Ta(110)", "about": "Br in place of Ta, from the face inwards. That bears on whether it gathers at the face of a growing film of Al3Ta, or is buried in it. The face was cut from the crystal with a = 3.85, c = 8.55 Å, with Al outermost.", "method": "Plane-wave PAW DFT in VASP 6.6.1, with its usual datasets at 450 eV. rev-vdW-DF2 made the structures, from the proposals of the learned potential PET-MAD. RPBE, BEEF-vdW and r²SCAN+rVV10 are single points on those, with all lengths scaled to each one's own lattice. The face is an ideal one, in a small cell with no other defect, and energies are electronic unless they say otherwise. The slab is Al42Ta12, 10.8 Å thick with its lowest 18 atoms held, in a cell of 0.70 nm² by 24.4 Å. Its k-mesh is 3×3 for structures and 4×4 shifted for energies, which are extrapolated from a Gaussian smearing of 0.2 eV, and have a dipole correction. The slab's runs have no spin, and each state was tested for a magnet from one start in rev-vdW-DF2. Against rev-vdW-DF2's, lengths are +0.9% in RPBE, +0.2% in BEEF-vdW, -0.5% in r²SCAN+rVV10. The guest is counted from HBr less ½ H2, in the gas, and the atom that it replaces from solid Ta, which needn't be in equilibrium with this compound.", "search": "One Ta atom was replaced in each of 2 of its planes. At each site, PET-MAD relaxed 32 starts up to 1.5 Å off the site, and DFT the lowest one or two that stayed within 2.4 Å of it and left the other atoms on theirs. Any structure in which whole planes of the film had slid was set aside, even if lower, since these values are for the unfaulted film. The guest may be lower between the atoms, on top of the face, or where a neighbour has filled the site, none of which is sought here, and nor is any barrier.", "known_errors": ["Our check against measurements, mostly quoted ones, had only lone atoms in pure metals, with no halogen and only two on a lattice site. It added the interstitials' zero-point energies. For the deepest H's energy against the enthalpy of solution in the bulk, in 14 cases (H), rev-vdW-DF2 was off by a mean 0.11 eV (24% of their mean size), and by 21% in the changes between them, which met our mark. The first figure is 42% in RPBE, 52% in BEEF-vdW and 23% in r²SCAN+rVV10. For the face's state against the deepest, beside the enthalpy of segregation, in 15 cases (C, S, Si and H), rev-vdW-DF2 was off by a mean 0.29 eV (23% of their mean size), and by 56% in the changes between them, which missed our mark. The first figure is 25% in RPBE, 25% in BEEF-vdW and 30% in r²SCAN+rVV10. Those on a lattice site were off by 0.70 eV (50%) and 0.75 eV (79%), against measurements that we had marked beforehand as weak.", "In random samples, the differences between a case's states and tops moved by a mean 0.01 eV (1% of their mean size) and at most 0.10 eV, in 174 cases, with two more k-points each way in rev-vdW-DF2. Lone atoms' formation energies then moved by a mean 0.01 eV (1% of their mean size) and at most 0.14 eV, in 171 cases. The Bader charges' grid wasn't tested.", "Our DFT code, a second code with its own datasets, differed on the energies between states and tops by a mean 0.02 eV (1% of their mean size) and at most 0.14 eV, in 122 cases, and in r²SCAN+rVV10 by a mean 0.02 eV (1% of their mean size) and at most 0.15 eV, in 122 cases. It didn't repeat the formation energies.", "On lattice sites, a larger slab moved those differences in rev-vdW-DF2 by a mean 0.11 eV (13% of their mean size) and at most 0.53 eV, in 18 cases, and the formation energies by a mean 0.09 eV (5% of their mean size) and at most 0.59 eV, in 20 cases.", "Between the atoms, a larger slab moved those differences in rev-vdW-DF2 by a mean 0.08 eV (4% of their mean size) and at most 0.37 eV, in 9 cases, and the formation energies by a mean 0.05 eV (4% of their mean size) and at most 0.20 eV, in 9 cases.", "With three times the starts, on the same potential, 1 of 119 states and 1 of 15 tops were new or over 0.05 eV lower."], "sites": [{"site_under_the_outermost_atoms_Å": 1.3, "outcome": "No minimum was found with the guest on that site. DFT's starts ended 2 with the guest over 2.4 Å from the site."}, {"site_under_the_outermost_atoms_Å": 4.0, "the_guest_lies": "beside or over the vacancy, rather than in it", "formation_energy_eV": {"rev-vdW-DF2": 3.05, "RPBE": 3.74, "BEEF-vdW": 3.6, "r²SCAN+rVV10": 3.89, "range": "0.84 eV, 24% of their mean size", "signs": "agree"}, "in_rev-vdW-DF2": {"move_off_the_site_Å": 0.85, "height_over_the_clean_face's_outermost_atoms_Å": -3.74, "nearest_neighbours_Å": {"Al": [2.5, 2.5, 2.62, 2.62, 2.86, 2.86, 3.04]}, "bader_charge_e": -1.24, "largest_move_of_a_film_atom_Å": 0.33, "it_and_its_neighbours_Å": "Br 0.00 0.00 -3.74; Al 1.45 -1.53 -2.39; Al 1.45 1.53 -2.39; Al 1.38 1.46 -5.42; Al 1.38 -1.46 -5.42; Al -0.87 2.72 -3.91; Al -0.87 -2.72 -3.91; Al -0.84 0.00 -6.66"}}], "run_times": ["rev-vdW-DF2 single points on a crystal at several volumes in VASP, 2 runs (1 to 4 atoms): 398 to 444 s each on 16 vCPUs (AMD EPYC).", "RPBE single points on a crystal at several volumes in VASP, 2 runs (1 to 4 atoms): 25 to 73 s each on 16 vCPUs (AMD EPYC).", "BEEF-vdW single points on a crystal at several volumes in VASP, 2 runs (1 to 4 atoms): 386 to 571 s each on 16 vCPUs (AMD EPYC).", "r²SCAN+rVV10 single points on a crystal at several volumes in VASP, 2 runs (1 to 4 atoms): 97 to 232 s each on 16 vCPUs (AMD EPYC).", "a search with the learned potential PET-MAD, 3 runs (54 atoms): 43 to 104 s each on 16 vCPUs (AMD EPYC).", "rev-vdW-DF2 relaxation of a slab in VASP, with the learned potential PET-MAD choosing the steps, 6 runs (54 atoms): 318 to 2,178 s each on 16 vCPUs (AMD EPYC).", "rev-vdW-DF2 single point on a slab in VASP, with Bader's charges by critic2, 2 runs (54 atoms): 236 to 369 s each on 16 vCPUs (AMD EPYC).", "RPBE, BEEF-vdW and r²SCAN+rVV10 single points on a slab in VASP, 2 runs (54 atoms): 1,260 to 1,625 s each on 16 vCPUs (AMD EPYC, Intel Xeon).", "rev-vdW-DF2 test for spin in VASP, 2 runs (54 atoms): 876 to 909 s each on 16 vCPUs (AMD EPYC).", "rev-vdW-DF2 relaxation of a molecule, and its single points in four functionals, in VASP, 2 runs (2 atoms): 132 to 145 s each on 16 vCPUs (AMD EPYC)."]}